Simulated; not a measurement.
{"material": "TiC on c-BN(110)", "family": "contacts to nitride semiconductors", "design": {"semiconductor": "c-BN", "face": "(110)", "contact": "TiC"}, "name": "TiC on c-BN(110)", "semiconductor": "c-BN", "semiconductor_face": "(110)", "contact": "TiC", "contact_structure": "rock salt", "contact_space_group": "Fm-3m", "spin": "none, so any magnetic order is left out", "terminating_element": null, "segregated_element": null, "method": "Periodic cells of alternating semiconductor and contact, each with two interfaces and its own orientation of the contact, which takes the strain. The learned potential PET-MAD chose each cell's endings and arrangement. Our DFT code then relaxed all but the semiconductor's middle in r²SCAN (PAW, 480 eV). A barrier joins r²SCAN's Fermi level to the bulk's HSE06 band edges through the electrostatic potential in that middle, with spin–orbit coupling in the valence edge. It and the interface energy are means of the cell's two interfaces. The interface energy is against the bulk semiconductor and the strained contact, whose strain energy is the learned potential's, at the chemical potentials given, which are in the middle of any range that is left free, and against the pure element for any added atoms. That with no reservoir has each cell at the potentials that favour it least, of those that the two crystals allow. A relaxation has settled once its forces are under 0.12 eV/Å and the next step promises under 0.03 eV, or once they are under 0.35 eV/Å and two steps have gained under 0.03 eV.", "check_against_measurements": {"summary": "This method failed its comparison with measurements on such contacts. Against published electron barriers of 13 contacts on GaN and AlN, it was 1.16 eV off (root mean square), though studies of n-type and p-type layers differ by more than that among themselves. Within one study, the difference between two contacts was 1.00 eV off, which is worse than the 0.42 eV of predicting none. AlGaN₂, BN, most compounds and interface energies are unchecked. That comparison came before the search was made to favour stoichiometric faces, and a rerun of most of its cases was still worse than predicting none. The calculated gaps of GaN and AlN are 3.15 and 5.61 eV, against a measured 3.43 (Liu et al., MRS Proceedings) and 6.02 (Physical Review B 82, 075208, 2010). So these values are this method's, and aren't known to be a real contact's.", "properties": {}}, "notes": ["with one cell, the barrier is that of the arrangement found, and another search could give a different one", "every interface is clean and at 0 K; the search lets the outer 3 to 4 Å of each crystal mix, which for a reactive metal can take up most or all of the contact, as that may be only 11 Å thick", "the search is short and can miss the lowest arrangement, and the barriers have no image lowering or band bending", "the k-mesh is shifted to leave out the zone's centre, so states at a band's very edge aren't sampled; a negative barrier means that the Fermi level lies in the band, and its size is rough", "VASP supplied the band edges' small steps from the k-mesh to the true extrema, and the spin–orbit shift", "in choosing the cells, any more or less N than a stoichiometric face has was priced at whichever end of the semiconductor's range of chemical potentials favours it least"], "electron_barrier_eV": 3.33, "hole_barrier_eV": 2.45, "hse06_band_gap_eV": 5.78, "interface_energy_J_per_m2": 2.5, "interface_energy_with_no_reservoir_J_per_m2": 3.56, "values_are": "means over the cells", "cells_without_a_result": 0, "barrier_standard_error_eV": 0.27, "barrier_standard_error_is": "from the 0.27 eV by which such a contact's cells usually scatter", "chemical_potentials_against_the_elements_eV": {"B": -1.32, "N": -1.32, "Ti": -1.04, "C": -1.04}, "cells": [{"contact_face": "(111)", "contact_strains_percent": [1.2, -3.6], "area_angstrom2": 55.4, "formula": "C35B96N96Ti42", "electron_barrier_eV": 3.33, "hole_barrier_eV": 2.45, "interface_energy_J_per_m2": 2.5, "k_mesh": [6, 4, 1], "largest_force_eV_per_angstrom": 0.254, "relaxation_settled": true, "thickest_mixed_layer_angstrom": 0.0, "contact_atoms": 77, "contact_atoms_over_3.6_angstrom_from_the_semiconductors": 49, "structure_from_the_learned_potential": {"lattice_angstrom": [[-5.11, 0.0, 0.0], [-2.555, -10.84, 0.0], [0.556, 4.888, 35.371]], "species": ["Ti", "Ti", "Ti", "Ti", "Ti", "Ti", "Ti", "C", "C", "C", "C", "C", "C", "C", "Ti", "Ti", "Ti", "Ti", "Ti", "Ti", "Ti", "N", "N", "N", "B", "N", "B", "N", "B", "B", "B", "B", "N", "N", "B", "B", "N", "N", "B", "B", "N", "N", "B", "N", "B", "N", "N", "N", "B", "B", "N", "N", "B", "B", "B", "N", "B", "B", "B", "B", "B", "N", "B", "N", "N", "B", "N", "N", "N", "B", "B", "B", "B", "B", "B", "N", "N", "N", "N", "N", "N", "N", "N", "N", "N", "N", "N", "B", "B", "B", "B", "B", "B", "N", "N", "N", "N", "N", "N", "B", "B", "B", "B", "B", "B", "N", "N", "N", "N", "N", "N", "B", "B", "B", "B", "B", "B", "N", "N", "N", "N", "N", "N", "B", "B", "B", "B", "B", "B", "N", "N", "N", "N", "N", "N", "B", "B", "B", "B", "B", "B", "N", "N", "N", "N", "N", "N", "B", "B", "B", "B", "B", "B", "N", "N", "N", "N", "N", "B", "B", "B", "B", "B", "N", "B", "N", "N", "B", "N", "N", "N", "N", "B", "B", "B", "B", "B", "B", "B", "N", "B", "B", "B", "N", "N", "B", "N", "N", "N", "B", "B", "N", "N", "N", "N", "B", "B", "N", "B", "N", "B", "B", "N", "B", "N", "B", "B", "B", "N", "B", "N", "N", "N", "Ti", "Ti", "Ti", "Ti", "Ti", "Ti", "Ti", "C", "C", "C", "C", "C", "C", "C", "Ti", "Ti", "Ti", "Ti", "Ti", "Ti", "Ti", "C", "C", "C", "C", "C", "C", "C", "Ti", "Ti", "Ti", "Ti", "Ti", "Ti", "Ti", "C", "C", "C", "C", "C", "C", "C", "Ti", "Ti", "Ti", "Ti", "Ti", "Ti", "Ti", "C", "C", "C", "C", "C", "C", "C"], "cartesian_positions_angstrom": [[-3.44, -5.557, -13.935], [-3.443, -2.462, -13.919], [-5.99, -4.001, -13.921], [-5.994, -7.106, -13.908], [-3.433, -8.66, -13.905], [-0.874, -0.91, -13.902], [-5.998, -10.214, -13.896], [-1.719, -2.484, -12.631], [-1.743, -5.541, -12.639], [-4.27, -10.241, -12.576], [-4.286, -7.111, -12.552], [-4.278, -3.994, -12.553], [-6.869, -8.626, -12.55], [-4.295, -0.898, -12.535], [-5.111, -8.713, -11.5], [-5.124, -5.533, -11.497], [-2.548, -0.988, -11.484], [-2.552, -4.018, -11.463], [-5.134, -2.432, -11.414], [-2.579, -7.035, -11.433], [-2.581, -10.138, -11.337], [-5.119, -0.919, -9.6], [-2.555, -8.179, -9.588], [-5.117, -4.528, -9.587], [-3.799, -5.333, -9.536], [-5.111, -8.193, -9.529], [-3.818, -1.725, -9.488], [-2.562, -4.471, -9.482], [-3.833, -8.996, -9.486], [-1.293, -1.723, -9.463], [-1.308, -5.312, -9.485], [-6.384, -8.993, -9.477], [-2.553, -0.911, -9.476], [-3.83, -6.344, -8.323], [-5.109, -3.614, -8.317], [-5.111, -7.222, -8.324], [-3.845, -2.716, -8.289], [-6.394, -6.345, -8.323], [-2.558, -7.23, -8.293], [-2.557, -10.845, -8.281], [-1.275, -2.722, -8.282], [-6.391, -9.968, -8.284], [-2.562, -3.588, -8.259], [-3.833, -9.966, -8.274], [-5.113, -10.832, -8.267], [-5.112, -4.524, -7.033], [-2.551, -8.138, -7.021], [-5.111, -8.135, -7.028], [-3.831, -5.421, -7.019], [-6.393, -5.424, -7.016], [-5.11, -0.915, -7.016], [-2.56, -4.52, -7.011], [-3.834, -1.808, -6.999], [-3.828, -9.032, -7.0], [-6.388, -9.042, -7.004], [-2.562, -0.909, -7.002], [-1.282, -1.806, -6.993], [-5.116, -7.223, -5.746], [-5.112, -3.611, -5.74], [-2.556, -7.221, -5.743], [-2.554, -3.617, -5.737], [-6.392, -6.324, -5.755], [-2.557, -10.834, -5.738], [-3.837, -6.324, -5.754], [-3.834, -2.712, -5.745], [-5.111, -10.842, -5.734], [-3.837, -9.938, -5.743], [-6.387, -9.939, -5.744], [-1.28, -2.712, -5.74], [-3.83, -5.421, -4.466], [-1.276, -5.42, -4.474], [-3.831, -1.803, -4.465], [-1.273, -1.804, -4.466], [-6.386, -9.034, -4.468], [-3.837, -9.028, -4.468], [-2.556, -4.514, -4.466], [-5.108, -0.9, -4.471], [-5.115, -8.125, -4.472], [-5.108, -4.518, -4.472], [-2.555, -8.13, -4.471], [-2.552, -0.901, -4.467], [-1.278, -2.71, -3.194], [-3.832, -9.936, -3.194], [-3.832, -2.71, -3.194], [-6.387, -9.936, -3.194], [-6.387, -6.323, -3.194], [-3.832, -6.323, -3.194], [0.0, 0.0, -3.194], [-2.555, -7.227, -3.194], [-2.555, 0.0, -3.194], [-5.11, -7.227, -3.194], [-5.11, -3.613, -3.194], [-2.555, -3.613, -3.194], [-5.11, -0.903, -1.916], [-2.555, -8.13, -1.916], [-2.555, -0.903, -1.916], [-5.11, -8.13, -1.916], [-5.11, -4.517, -1.916], [-2.555, -4.517, -1.916], [-6.387, -9.033, -1.916], [-1.278, -5.42, -1.916], [-3.832, -9.033, -1.916], [-3.832, -5.42, -1.916], [-3.832, -1.807, -1.916], [-1.278, -1.807, -1.916], [-6.387, -9.936, -0.639], [-6.387, -6.323, -0.639], [-3.832, -9.936, -0.639], [-3.832, -6.323, -0.639], [-3.832, -2.71, -0.639], [-1.278, -2.71, -0.639], [-5.11, -7.227, -0.639], [-5.11, -3.613, -0.639], [-2.555, -7.227, -0.639], [-2.555, -3.613, -0.639], [-2.555, 0.0, -0.639], [0.0, 0.0, -0.639], [-5.11, -8.13, 0.639], [-5.11, -4.517, 0.639], [-2.555, -8.13, 0.639], [-2.555, -4.517, 0.639], [-2.555, -0.903, 0.639], [-5.11, -0.903, 0.639], [-3.832, -5.42, 0.639], [-3.832, -1.807, 0.639], [-1.278, -5.42, 0.639], [-1.278, -1.807, 0.639], [-3.832, -9.033, 0.639], [-6.387, -9.033, 0.639], [-3.832, -6.323, 1.916], [-3.832, -2.71, 1.916], [-6.387, -6.323, 1.916], [-1.278, -2.71, 1.916], [-3.832, -9.936, 1.916], [-6.387, -9.936, 1.916], [-2.555, -3.613, 1.916], [-2.555, 0.0, 1.916], [-5.11, -3.613, 1.916], [0.0, 0.0, 1.916], [-2.555, -7.227, 1.916], [-5.11, -7.227, 1.916], [-2.555, -4.517, 3.194], [-2.555, -0.903, 3.194], [-5.11, -4.517, 3.194], [-5.11, -0.903, 3.194], [-2.555, -8.13, 3.194], [-5.11, -8.13, 3.194], [-1.278, -1.807, 3.194], [-3.832, -9.033, 3.194], [-3.832, -1.807, 3.194], [-6.387, -9.033, 3.194], [-1.278, -5.42, 3.194], [-3.832, -5.42, 3.194], [-6.387, -9.939, 4.462], [-3.832, -2.711, 4.466], [-6.382, -6.319, 4.471], [-3.835, -6.32, 4.47], [-3.833, -9.941, 4.466], [-2.552, -7.22, 4.467], [-5.109, -10.841, 4.46], [-2.554, -10.842, 4.464], [-5.108, -7.226, 4.468], [-2.553, -3.615, 4.469], [-1.278, -2.712, 4.469], [-5.11, -3.616, 4.472], [-2.552, -8.132, 5.74], [-5.108, -8.131, 5.741], [-6.384, -9.036, 5.73], [-2.554, -0.909, 5.734], [-5.106, -0.907, 5.741], [-5.11, -4.517, 5.752], [-2.552, -4.521, 5.752], [-3.832, -1.812, 5.737], [-3.832, -5.416, 5.745], [-3.83, -9.032, 5.737], [-1.272, -5.418, 5.746], [-1.272, -1.808, 5.742], [-5.109, -7.232, 7.005], [-2.552, -7.231, 7.006], [-6.386, -9.94, 7.004], [-2.554, -10.844, 6.996], [-5.105, -10.846, 6.998], [-5.106, -3.62, 7.016], [-3.834, -2.712, 7.014], [-6.387, -6.326, 7.026], [-2.552, -3.614, 7.021], [-3.831, -6.33, 7.025], [-3.83, -9.945, 7.018], [-1.27, -2.716, 7.035], [-6.383, -9.032, 8.28], [-3.827, -1.779, 8.271], [-2.555, -8.161, 8.286], [-5.106, -8.161, 8.285], [-5.115, -0.908, 8.288], [-2.542, -0.909, 8.296], [-3.834, -5.428, 8.306], [-3.83, -9.045, 8.288], [-5.105, -4.538, 8.317], [-6.385, -5.42, 8.328], [-2.559, -4.54, 8.327], [-1.271, -1.805, 8.318], [-2.532, -10.749, 9.473], [-6.374, -9.947, 9.489], [-5.106, -7.192, 9.484], [-3.834, -2.667, 9.49], [-2.555, -7.186, 9.498], [-5.086, -3.51, 9.49], [-5.11, -10.759, 9.498], [-6.38, -6.391, 9.536], [-2.589, -3.521, 9.544], [-1.274, -2.706, 9.6], [-3.833, -6.37, 9.597], [-3.817, -9.941, 9.615], [-3.801, -8.34, 11.342], [-3.806, -5.23, 11.436], [-1.247, -0.637, 11.412], [-3.827, -2.223, 11.468], [-6.381, -10.036, 11.492], [-1.256, -3.737, 11.498], [-6.376, -6.918, 11.502], [-4.638, -9.942, 12.543], [-2.103, -2.199, 12.559], [-4.622, -6.827, 12.556], [-2.095, -5.316, 12.556], [-2.11, -8.444, 12.581], [-4.642, -3.743, 12.65], [-4.662, -0.688, 12.635], [-5.493, -8.418, 13.902], [-2.951, -9.954, 13.905], [-2.946, -6.864, 13.91], [-5.498, -5.311, 13.915], [-5.502, -2.207, 13.926], [-2.937, -0.669, 13.925], [-2.942, -3.762, 13.942], [-3.784, -8.409, 15.143], [-6.334, -6.866, 15.142], [-3.78, -5.316, 15.151], [-1.23, -0.666, 15.159], [-6.333, -9.957, 15.144], [-1.226, -3.768, 15.164], [-3.778, -2.214, 15.158], [-4.625, -0.666, 16.427], [-4.625, -9.957, 16.422], [-2.069, -8.411, 16.42], [-4.625, -3.767, 16.434], [-2.07, -2.218, 16.435], [-4.625, -6.863, 16.422], [-2.069, -5.318, 16.431], [-2.913, -9.959, 17.684], [-5.468, -8.411, 17.684], [-2.913, -6.864, 17.688], [-5.467, -2.219, 17.692], [-2.913, -0.67, 17.688], [-5.466, -5.317, 17.691], [-2.912, -3.77, 17.695], [-3.755, -2.222, 18.952], [-1.199, -0.669, 18.946], [-6.31, -9.96, 18.942], [-3.755, -5.317, 18.956], [-1.199, -3.768, 18.957], [-3.754, -8.409, 18.946], [-6.309, -6.863, 18.951], [-4.6, -0.673, 20.216], [-4.602, -9.96, 20.219], [-2.04, -8.41, 20.217], [-4.601, -3.773, 20.236], [-2.045, -2.222, 20.227], [-4.601, -6.864, 20.232], [-2.04, -5.316, 20.233]]}, "structure_relaxed_in_r2scan": {"lattice_angstrom": [[-5.11, 0.0, 0.0], [-2.555, -10.84, 0.0], [0.524, 4.885, 35.288]], "species": ["Ti", "Ti", "Ti", "Ti", "Ti", "Ti", "Ti", "C", "C", "C", "C", "C", "C", "C", "Ti", "Ti", "Ti", "Ti", "Ti", "Ti", "Ti", "N", "N", "N", "B", "N", "B", "N", "B", "B", "B", "B", "N", "N", "B", "B", "N", "N", "B", "B", "N", "N", "B", "N", "B", "N", "N", "N", "B", "B", "N", "N", "B", "B", "B", "N", "B", "B", "B", "B", "B", "N", "B", "N", "N", "B", "N", "N", "N", "B", "B", "B", "B", "B", "B", "N", "N", "N", "N", "N", "N", "N", "N", "N", "N", "N", "N", "B", "B", "B", "B", "B", "B", "N", "N", "N", "N", "N", "N", "B", "B", "B", "B", "B", "B", "N", "N", "N", "N", "N", "N", "B", "B", "B", "B", "B", "B", "N", "N", "N", "N", "N", "N", "B", "B", "B", "B", "B", "B", "N", "N", "N", "N", "N", "N", "B", "B", "B", "B", "B", "B", "N", "N", "N", "N", "N", "N", "B", "B", "B", "B", "B", "B", "N", "N", "N", "N", "N", "B", "B", "B", "B", "B", "N", "B", "N", "N", "B", "N", "N", "N", "N", "B", "B", "B", "B", "B", "B", "B", "N", "B", "B", "B", "N", "N", "B", "N", "N", "N", "B", "B", "N", "N", "N", "N", "B", "B", "N", "B", "N", "B", "B", "N", "B", "N", "B", "B", "B", "N", "B", "N", "N", "N", "Ti", "Ti", "Ti", "Ti", "Ti", "Ti", "Ti", "C", "C", "C", "C", "C", "C", "C", "Ti", "Ti", "Ti", "Ti", "Ti", "Ti", "Ti", "C", "C", "C", "C", "C", "C", "C", "Ti", "Ti", "Ti", "Ti", "Ti", "Ti", "Ti", "C", "C", "C", "C", "C", "C", "C", "Ti", "Ti", "Ti", "Ti", "Ti", "Ti", "Ti", "C", "C", "C", "C", "C", "C", "C"], "cartesian_positions_angstrom": [[-3.426, -5.521, -13.946], [-3.437, -2.433, -13.929], [-5.988, -3.972, -13.913], [-5.988, -7.075, -13.926], [-3.425, -8.632, -13.925], [-0.872, -0.887, -13.908], [-5.987, -10.19, -13.927], [-1.723, -2.45, -12.616], [-1.742, -5.506, -12.619], [-4.271, -10.21, -12.58], [-4.274, -7.092, -12.549], [-4.286, -3.972, -12.555], [-6.861, -8.602, -12.55], [-4.296, -0.874, -12.554], [-5.107, -8.693, -11.518], [-5.114, -5.526, -11.487], [-2.566, -0.949, -11.49], [-2.575, -3.994, -11.459], [-5.128, -2.389, -11.422], [-2.563, -7.012, -11.446], [-2.559, -10.128, -11.377], [-5.117, -0.932, -9.631], [-2.547, -8.173, -9.598], [-5.127, -4.529, -9.618], [-3.788, -5.324, -9.544], [-5.108, -8.155, -9.546], [-3.8, -1.737, -9.497], [-2.555, -4.475, -9.477], [-3.834, -8.965, -9.505], [-1.311, -1.726, -9.488], [-1.32, -5.347, -9.521], [-6.376, -8.986, -9.491], [-2.557, -0.899, -9.479], [-3.827, -6.327, -8.334], [-5.11, -3.61, -8.324], [-5.108, -7.208, -8.323], [-3.839, -2.708, -8.3], [-6.392, -6.33, -8.314], [-2.553, -7.217, -8.313], [-2.558, -10.843, -8.306], [-1.273, -2.708, -8.301], [-6.396, -9.948, -8.296], [-2.556, -3.58, -8.278], [-3.825, -9.945, -8.308], [-5.112, -10.815, -8.287], [-5.109, -4.525, -7.034], [-2.556, -8.127, -7.032], [-5.108, -8.124, -7.022], [-3.829, -5.419, -7.029], [-6.388, -5.418, -7.02], [-5.11, -0.904, -7.023], [-2.555, -4.512, -7.009], [-3.833, -1.801, -7.013], [-3.832, -9.026, -7.02], [-6.388, -9.025, -7.015], [-2.553, -0.897, -7.006], [-1.276, -1.802, -7.014], [-5.112, -7.224, -5.746], [-5.108, -3.616, -5.752], [-2.554, -7.223, -5.752], [-2.56, -3.61, -5.742], [-6.388, -6.322, -5.747], [-2.554, -10.833, -5.747], [-3.834, -6.323, -5.75], [-3.84, -2.707, -5.742], [-5.111, -10.837, -5.738], [-3.832, -9.932, -5.746], [-6.388, -9.929, -5.742], [-1.273, -2.713, -5.746], [-3.83, -5.419, -4.468], [-1.276, -5.42, -4.468], [-3.837, -1.807, -4.465], [-1.277, -1.807, -4.468], [-6.387, -9.029, -4.465], [-3.83, -9.032, -4.467], [-2.553, -4.515, -4.472], [-5.111, -0.9, -4.472], [-5.107, -8.131, -4.471], [-5.108, -4.518, -4.475], [-2.555, -8.127, -4.474], [-2.558, -0.905, -4.468], [-1.278, -2.71, -3.194], [-3.832, -9.936, -3.194], [-3.832, -2.71, -3.194], [-6.387, -9.936, -3.194], [-6.387, -6.323, -3.194], [-3.832, -6.323, -3.194], [0.0, 0.0, -3.194], [-2.555, -7.227, -3.194], [-2.555, 0.0, -3.194], [-5.11, -7.227, -3.194], [-5.11, -3.613, -3.194], [-2.555, -3.613, -3.194], [-5.11, -0.903, -1.916], [-2.555, -8.13, -1.916], [-2.555, -0.903, -1.916], [-5.11, -8.13, -1.916], [-5.11, -4.517, -1.916], [-2.555, -4.517, -1.916], [-6.387, -9.033, -1.916], [-1.278, -5.42, -1.916], [-3.832, -9.033, -1.916], [-3.832, -5.42, -1.916], [-3.832, -1.807, -1.916], [-1.278, -1.807, -1.916], [-6.387, -9.936, -0.639], [-6.387, -6.323, -0.639], [-3.832, -9.936, -0.639], [-3.832, -6.323, -0.639], [-3.832, -2.71, -0.639], [-1.278, -2.71, -0.639], [-5.11, -7.227, -0.639], [-5.11, -3.613, -0.639], [-2.555, -7.227, -0.639], [-2.555, -3.613, -0.639], [-2.555, 0.0, -0.639], [0.0, 0.0, -0.639], [-5.11, -8.13, 0.639], [-5.11, -4.517, 0.639], [-2.555, -8.13, 0.639], [-2.555, -4.517, 0.639], [-2.555, -0.903, 0.639], [-5.11, -0.903, 0.639], [-3.832, -5.42, 0.639], [-3.832, -1.807, 0.639], [-1.278, -5.42, 0.639], [-1.278, -1.807, 0.639], [-3.832, -9.033, 0.639], [-6.387, -9.033, 0.639], [-3.832, -6.323, 1.916], [-3.832, -2.71, 1.916], [-6.387, -6.323, 1.916], [-1.278, -2.71, 1.916], [-3.832, -9.936, 1.916], [-6.387, -9.936, 1.916], [-2.555, -3.613, 1.916], [-2.555, 0.0, 1.916], [-5.11, -3.613, 1.916], [0.0, 0.0, 1.916], [-2.555, -7.227, 1.916], [-5.11, -7.227, 1.916], [-2.555, -4.517, 3.194], [-2.555, -0.903, 3.194], [-5.11, -4.517, 3.194], [-5.11, -0.903, 3.194], [-2.555, -8.13, 3.194], [-5.11, -8.13, 3.194], [-1.278, -1.807, 3.194], [-3.832, -9.033, 3.194], [-3.832, -1.807, 3.194], [-6.387, -9.033, 3.194], [-1.278, -5.42, 3.194], [-3.832, -5.42, 3.194], [-6.386, -9.935, 4.471], [-3.83, -2.71, 4.471], [-6.387, -6.323, 4.472], [-3.83, -6.325, 4.47], [-3.828, -9.935, 4.469], [-2.553, -7.226, 4.468], [-5.106, -10.84, 4.469], [-2.553, -10.843, 4.469], [-5.11, -7.226, 4.468], [-2.551, -3.615, 4.473], [-1.275, -2.71, 4.471], [-5.109, -3.615, 4.469], [-2.553, -8.131, 5.743], [-5.106, -8.13, 5.744], [-6.385, -9.034, 5.744], [-2.548, -0.909, 5.743], [-5.108, -0.907, 5.747], [-5.107, -4.523, 5.745], [-2.548, -4.52, 5.753], [-3.828, -1.811, 5.746], [-3.827, -5.422, 5.751], [-3.829, -9.036, 5.75], [-1.274, -5.426, 5.755], [-1.274, -1.814, 5.753], [-5.105, -7.224, 7.017], [-2.551, -7.228, 7.02], [-6.382, -9.936, 7.01], [-2.55, -10.84, 7.017], [-5.104, -10.843, 7.014], [-5.103, -3.62, 7.021], [-3.828, -2.71, 7.013], [-6.385, -6.325, 7.034], [-2.553, -3.617, 7.032], [-3.826, -6.326, 7.032], [-3.829, -9.943, 7.032], [-1.272, -2.721, 7.039], [-6.382, -9.016, 8.294], [-3.822, -1.783, 8.286], [-2.557, -8.142, 8.31], [-5.1, -8.146, 8.297], [-5.106, -0.913, 8.298], [-2.54, -0.908, 8.3], [-3.829, -5.419, 8.317], [-3.826, -9.038, 8.314], [-5.096, -4.528, 8.315], [-6.382, -5.404, 8.332], [-2.557, -4.526, 8.336], [-1.269, -1.811, 8.332], [-2.51, -10.772, 9.489], [-6.373, -9.944, 9.484], [-5.112, -7.188, 9.494], [-3.825, -2.682, 9.481], [-2.545, -7.17, 9.512], [-5.061, -3.553, 9.528], [-5.13, -10.78, 9.502], [-6.38, -6.358, 9.551], [-2.592, -3.53, 9.552], [-1.254, -2.734, 9.623], [-3.832, -6.374, 9.6], [-3.814, -9.977, 9.634], [-3.82, -8.336, 11.383], [-3.819, -5.217, 11.45], [-1.252, -0.596, 11.425], [-3.806, -2.203, 11.463], [-6.367, -9.995, 11.494], [-1.266, -3.733, 11.49], [-6.383, -6.899, 11.522], [-4.638, -9.923, 12.559], [-2.093, -2.181, 12.56], [-4.63, -6.809, 12.553], [-2.105, -5.3, 12.552], [-2.108, -8.416, 12.582], [-4.637, -3.713, 12.624], [-4.655, -0.658, 12.617], [-5.5, -8.398, 13.931], [-2.951, -9.937, 13.912], [-2.954, -6.838, 13.93], [-5.501, -5.282, 13.93], [-5.502, -2.182, 13.918], [-2.941, -0.644, 13.932], [-2.954, -3.73, 13.951], [-3.793, -8.383, 15.117], [-6.345, -6.843, 15.123], [-3.787, -5.286, 15.124], [-1.238, -0.643, 15.132], [-6.342, -9.936, 15.128], [-1.236, -3.745, 15.129], [-3.785, -2.19, 15.132], [-4.638, -0.644, 16.403], [-4.638, -9.939, 16.404], [-2.081, -8.387, 16.402], [-4.637, -3.74, 16.412], [-2.081, -2.19, 16.405], [-4.641, -6.84, 16.406], [-2.082, -5.29, 16.406], [-2.929, -9.936, 17.644], [-5.482, -8.387, 17.642], [-2.928, -6.84, 17.646], [-5.482, -2.194, 17.647], [-2.928, -0.646, 17.645], [-5.48, -5.29, 17.646], [-2.927, -3.746, 17.65], [-3.771, -2.194, 18.886], [-1.216, -0.644, 18.882], [-6.328, -9.934, 18.887], [-3.773, -5.292, 18.888], [-1.216, -3.745, 18.89], [-3.771, -8.386, 18.886], [-6.329, -6.844, 18.89], [-4.619, -0.65, 20.162], [-4.625, -9.936, 20.159], [-2.061, -8.387, 20.158], [-4.621, -3.749, 20.172], [-2.066, -2.191, 20.167], [-4.624, -6.842, 20.164], [-2.06, -5.289, 20.175]]}}], "notes_on_the_results": {"notes": ["the search could add or remove atoms at the chemical potentials given, as if from a reservoir, and the interface energy includes what that gained; had the two crystals been their only source, with pure elements left over, the same cells would give 3.56 J/m², or less if those elements reacted in turn"]}, "run_times": ["structure search with the learned potential PET-MAD, 6 runs (121 to 269 atoms): 593 to 1,841 s each on 16 vCPUs (AMD EPYC).", "r²SCAN relaxation in our DFT code (269 atoms): 1,065 s on 16 vCPUs (Intel Xeon).", "r²SCAN single point in our DFT code (269 atoms): 1,712 s on 16 vCPUs (AMD EPYC)."]}